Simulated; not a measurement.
{"property": "capture of carriers at a defect's level", "host": "α-Al₂O₃", "formula": "Al2O3", "space_group": "R-3c", "defect": "La on a site of Al next to an interstitial O", "symbol": "La_Al–O_i", "level": "(-1/-2)", "method": "Every value is calculated by DFT, and not measured, in our plane-wave PAW DFT code. Each is under its method's name: the screened hybrid HSE06; DD-r²SCAN, which is r²SCAN with a share of 1/ε∞ = 0.322 of unscreened exact exchange; the middle-range hybrid HISS; or plain r²SCAN, whose gap is too narrow. The cell has 190 sites, on r²SCAN's lattice, with one mean-value k-point and smooth cutoffs centred on 510 eV (HSE06 and HISS) and 540 eV (DD-r²SCAN and r²SCAN). Each charge's start came from a search of many sites, shapes and spins in r²SCAN and HSE06, on an earlier build. HSE06 relaxed those starts. To find two states that a downhill path joins, one charge's structure is then given the other charge and relaxed. Each method relaxed both states at those spins, and followed each along the line through the minima, with closed shells kept unpolarised. Lower electronic states were searched for at both minima's structures, and not at the other points. The points take a looser SCF tolerance than the default, which moved a test's energy by under 0.2 meV. Where the carrier leaves its orbital on the defect, the difference of the two curves is extended as a straight line. Levels have Kumagai and Oba's correction (Phys. Rev. B 89, 195205), and count from that method's own band edges. The ions beyond the cell are added, as a second vibration that a point charge displaces, to the relaxation energies, Huang–Rhys factors, light, barriers and cross-sections. Cross-sections follow Alkauskas, Yan and Van de Walle (Phys. Rev. B 90, 075202), on each method's anharmonic curves. All take HSE06's electron–phonon coupling with the bands within 26 meV of the edge, uncorrected for the cell's charge, and a point charge's Sommerfeld factor at HSE06's harmonic mean mass. That analysis is by our own code. There is no spin–orbit coupling, dispersion term, vibrational entropy or narrowing of the gap by vibrations.", "lab_check": {"result": "This kind missed most of the marks that were set before it was compared with measurements. Only its levels passed. The figures are HSE06's, mostly for Si, Ge and GaN, and no gate oxide or silicon nitride was checked.", "levels": "Passed in HSE06 and DD-r²SCAN, and missed in the other two. 55 of 57 were found, and missed by 0.13 eV on average (10% of the gap), and by up to 0.67. DD-r²SCAN's missed by 0.13, HISS's by 0.18 and r²SCAN's by 0.28. Differences within a host missed by 0.14 eV, which is 90% of their mean size, though those over 0.2 eV had the right sign in 93% of pairs. The only three in oxides (Ga₂O₃ and ZnO) were all about 0.4 eV too shallow (34 to 71% of their depth). HSE06's gaps of GaN and AlN are 8% too narrow, and the other hybrids' 5 to 16% too wide. Oxides' gaps may be further off.", "relaxation_energies": "Missed. 20 were too large by 0.17 eV on average (53% of the measured mean), as an offset and not a factor, and the other hybrids' were larger still. In GaN about 0.07 eV of that comes from how the measured ones are defined. Changes within a host were good to 28%, and those over 0.1 eV had the right sign in 96% of pairs. Ten phonon energies were 37% too low, largely as they leave out the ions beyond the cell.", "light": "Missed. All 16 energies were too low, by 0.45 eV on average (17%; DD-r²SCAN's missed by 12% and HISS's by 11%) and by up to 1.3 in ZnO, though changes over 0.2 eV within a host all had the right sign. Ten widths in GaN were within 11% on average, but their order was unreliable.", "cross_sections": "Missed badly. 30 of 44 got a value. The 16 that release under three times their relaxation energy were off by a median factor of 10, and by up to 10⁵. The other 14 were off by a median factor of about 6,000, and by up to 10¹⁰ or more, nearly all too low, as were all 7 at attractive centres.", "barriers": "Missed. The cross-sections' own had a value for only 11, which missed by 0.02 eV on average, or as much as their size. Of the 16 classical barriers on the curves, 8 were under 0.1 eV, and the rest were 0.12 to 2.3 eV. So a high barrier or a small cross-section here doesn't show that the real capture is slow."}, "known_error": "A random sample, of 69 levels of 25 defects, was repeated in HSE06 in a cell about twice as large, at one k-point. In gaps over 2 eV the levels moved by 0.3% of the gap on average, the relaxation energies by 1.5% of their mean and the barriers by 5% of theirs. In narrower gaps those were 1.3%, 7% and 27%, the last mostly in a few cases. Cross-sections typically moved under twofold, but at worst by over 10⁵ (in Ge). By the later, fuller set of those repeats, about one in nine distances between the minima, and one in seven Huang–Rhys factors, moved by 10% or more. Searching 26 crossings in all coordinates changed their barriers by about 20% of their mean, and lowered 5 by over 0.1 eV. In a small cell, VASP's HSE06 repeated 172 sums of the two relaxation energies to 0.3% of their mean in the wider gaps, and to 0.5% in the narrower. In one more it ended in another electronic state, and was 55% higher. A barrier that rests on an extended curve is rough. Searching 61 defects again, with three times the random moves, found a lower state at 7 of their 183 stable charges (4%).", "definitions": "Q is the mass-weighted distance along the straight line from the higher charge's minimum (x = 0) to the lower's (x = 1). A charge's relaxation energy is its energy at the other's structure above its own minimum. Its phonon energy is from the cell's curvature along Q about that minimum, and its Huang–Rhys factor counts the phonons in its relaxation. A barrier on the curves is the least classical energy at which the two states meet, with the carrier at its band's edge. Tunnelling or a crossing off the line can make a real activation energy far lower, and a repulsive centre's field adds to it. Marcus's is (released − λ)²/4λ, for the mean relaxation energy λ, where the two are within twofold. A capture is inverted if it releases more than the final charge's relaxation energy. Light's energies are vertical ones, between the level and that band's edge. They're given where they lie in the gap and both charges keep the carrier on the defect, and don't show that it glows. A width is at half height, for a Gaussian. It takes one vibration along the line for all those in the cell, and so is narrower than they would give wherever soft and stiff ones both take part. A cross-section is for direct capture by many phonons alone, into one final structure, and is the coefficient over √(3kT/m), with the density-of-states mass. It leaves out capture through excited or hydrogen-like states, other vibrations, Auger capture and light, so a real one can be far larger. The carrier is taken to be in its band, though many oxides trap holes by themselves. A host's atom between the sites, with an empty site beside it, has sometimes just swung aside by about 1 Å, with its bonds whole. A small v is a vacancy.", "notes_with_values_in_HSE06_unless_they_name_another_method": ["Some of these results are doubtful; see the notes after them."], "band_gap_eV": {"HSE06": 8.11, "DD-r²SCAN": 10.15, "HISS": 9.45, "r²SCAN": 7.15}, "level_above_valence_band_eV": {"HSE06": 3.59, "DD-r²SCAN": 4.6, "HISS": 4.06, "r²SCAN": 2.91}, "distance_between_the_minima_u½Å": {"HSE06": 3.15, "DD-r²SCAN": 3.39, "HISS": 3.29, "r²SCAN": 3.1}, "longest_move_of_an_atom_Å": {"HSE06": 0.29, "DD-r²SCAN": 0.32, "HISS": 0.31, "r²SCAN": 0.29}, "part_of_each_relaxation_energy_from_ions_beyond_the_cell_eV": 0.39, "states": [{"charge": -1, "net_spin_μB": 1, "structure_in_HSE06": "One O lies between the sites, with 4 Al at 1.87 to 2.38 Å and 4 O at 1.88 to 2.40 Å. One La lies 0.56 Å from a 6-fold site of Al, with 9 O at 2.15 to 2.88 Å. Those two atoms are 4.49 Å apart. Of the host's other atoms, these have drawn apart: Al–O from 1.97 to 2.68 Å.", "relaxation_energy_eV": {"HSE06": 2.23, "DD-r²SCAN": 2.51, "HISS": 2.48, "r²SCAN": 1.91}, "phonon_energy_meV": {"HSE06": 47, "DD-r²SCAN": 48, "HISS": 48, "r²SCAN": 46}, "Huang_Rhys_factor": {"HSE06": 42.0, "DD-r²SCAN": 48.0, "HISS": 47.0, "r²SCAN": 37.0}}, {"charge": -2, "net_spin_μB": 0, "structure_in_HSE06": "One O lies between the sites, with 4 Al at 1.86 to 1.90 Å and 4 O at 2.19 to 2.40 Å. One La lies 0.56 Å from a 6-fold site of Al, with 9 O at 2.15 to 2.89 Å. One O lies between the sites, with 4 Al at 1.82 to 2.09 Å and 3 O at 2.19 to 2.30 Å. A 4-fold site of O is empty, 1.26 Å from the O, 4.01 Å from the La and 1.05 Å from the O.", "relaxation_energy_eV": {"HSE06": 2.85, "DD-r²SCAN": 3.11, "HISS": 3.09, "r²SCAN": 2.69}, "phonon_energy_meV": {"HSE06": 50, "DD-r²SCAN": 49, "HISS": 50, "r²SCAN": 49}, "Huang_Rhys_factor": {"HSE06": 53.0, "DD-r²SCAN": 59.0, "HISS": 58.0, "r²SCAN": 50.0}}], "electron_capture": {"reaction": "La_Al–O_i(-1) + e⁻ → La_Al–O_i(-2)", "centre": "repulsive", "energy_released_eV": {"HSE06": 4.52, "DD-r²SCAN": 5.55, "HISS": 5.38, "r²SCAN": 4.24}, "Marcus's_barrier_eV": {"HSE06": 0.39, "DD-r²SCAN": 0.67, "HISS": 0.6, "r²SCAN": 0.41}, "emitted_light_eV": {"HSE06": 1.67, "DD-r²SCAN": 2.44, "HISS": 2.29, "r²SCAN": 1.55}, "its_width_at_0_K_eV": {"HSE06": 0.92, "DD-r²SCAN": 0.93, "HISS": 0.95, "r²SCAN": 0.89}, "absorbed_light_that_frees_the_carrier_eV": {"HSE06": 6.75, "DD-r²SCAN": 8.06, "HISS": 7.86, "r²SCAN": 6.15}, "direct_multiphonon_cross_section_at_300_K_cm²": {"HSE06": 5.5e-21, "DD-r²SCAN": 1.3e-23, "HISS": 6.9e-23, "r²SCAN": 9.2e-21}, "its_range_among_the_hybrids_in_decades": 2.6, "in_HSE06": {"coupling_eV_per_u½Å": 0.0057, "coupling_taken_at": "La_Al–O_i(-2)", "Sommerfeld_factor_at_300_K": 0.011, "coefficient_at_300_K_cm³_per_s": 1e-13, "cross_section_cm²": {"150 K": 5.5e-22, "450 K": 2.8e-20}, "its_activation_energy_near_300_K_eV": 0.1}}, "hole_capture": {"reaction": "La_Al–O_i(-2) + h⁺ → La_Al–O_i(-1)", "centre": "attractive", "energy_released_eV": {"HSE06": 3.59, "DD-r²SCAN": 4.6, "HISS": 4.06, "r²SCAN": 2.91}, "barrier_rests_on_an_extended_curve_in": "DD-r²SCAN, HISS and r²SCAN", "barrier_on_the_curves_eV": {"HSE06": "not found, as the level stops moving", "r²SCAN": "0.1 to 0.4, by where the extension begins"}, "Marcus's_barrier_eV": {"HSE06": 0.11, "DD-r²SCAN": 0.29, "HISS": 0.15, "r²SCAN": 0.04}, "emitted_light_eV": {"HSE06": 1.36, "DD-r²SCAN": 2.09, "HISS": 1.58, "r²SCAN": 1.0}, "its_width_at_0_K_eV": {"HSE06": 0.61, "r²SCAN": 0.57}, "absorbed_light_that_frees_the_carrier_eV": {"HSE06": 6.44, "DD-r²SCAN": 7.71, "HISS": 7.16, "r²SCAN": 5.6}, "doubts_on_the_cross_section": "An attractive centre often captures much faster through its hydrogen-like states.", "direct_multiphonon_cross_section_at_300_K_cm²": {"DD-r²SCAN": 8.8e-17, "HISS": 4e-15}, "its_range_among_the_hybrids_in_decades": 1.7, "in_HSE06": {"coupling_eV_per_u½Å": 0.027, "coupling_taken_at": "La_Al–O_i(-1)", "Sommerfeld_factor_at_300_K": 31.0}}, "agreement_between_methods": {"the_level_lies": {"in the gap's lower half": "HSE06, DD-r²SCAN, HISS and r²SCAN"}, "the_lower_barrier_on_the_curves_is": {"the hole's": "DD-r²SCAN and HISS"}, "the_electron's_capture_is": {"inverted": "HSE06, DD-r²SCAN, HISS and r²SCAN"}, "the_hole's_capture_is": {"inverted": "HSE06, DD-r²SCAN, HISS and r²SCAN"}, "range_of_λ_among_the_hybrids_as_percent_of_its_mean": 10}, "atoms_in_HSE06": {"orbital_that_takes_the_carrier": "By Löwdin's projections at x = 0.5 and one k-point, which can make like atoms differ, it has 38% on O1 (mostly p), 38% on O2 (mostly p) and 8% on O6 (mostly p), and 1% on the half of the atoms that is furthest from the defect.", "bonds_and_near_distances_that_change_most_Å_from_-1_to_-2": ["Al4–O1 2.384 → 1.902", "Al5–O2 2.550 → 2.092", "O1–O2 1.88 → 2.19", "Al4–O10 2.040 → 2.326", "Al5–O11 1.982 → 2.243", "O12–Al5 2.014 → 2.266", "Al4–O9 1.984 → 2.222"], "columns": "atom | place at x = 0, in Å from the defect's middle | move to x = 1, in Å | moments at x = 0 and 1, in μB | Bader charges likewise", "nearest_atoms": ["La1 | 1.47 1.60 -0.58 | -0.01 -0.02 0.00 | 0.00 0.00 | 2.10 2.10", "O1 | -1.47 -1.60 0.58 | 0.04 -0.04 0.19 | 0.43 0.00 | -1.32 -1.72", "Al1 | -3.26 -1.08 0.45 | 0.08 -0.01 -0.08 | 0.01 0.00 | 2.59 2.59", "O2 | -2.13 -0.88 -1.02 | -0.06 -0.10 -0.16 | 0.42 0.00 | -1.34 -1.71", "Al2 | -0.90 0.12 1.13 | 0.01 -0.01 0.04 | 0.00 0.00 | 2.58 2.58", "Al3 | -0.93 -2.41 -1.04 | 0.00 0.09 0.16 | 0.01 0.00 | 2.60 2.59", "O3 | 0.54 3.51 -0.28 | 0.00 -0.01 0.00 | 0.00 0.00 | -1.63 -1.64", "O4 | 3.60 1.55 -0.29 | 0.00 0.01 -0.01 | 0.00 0.00 | -1.64 -1.64", "O5 | 0.27 -0.18 -0.27 | -0.03 -0.03 0.00 | 0.00 0.00 | -1.63 -1.64", "O6 | -2.67 -2.56 2.17 | -0.12 -0.07 0.05 | 0.03 0.00 | -1.69 -1.71", "O7 | 0.17 -1.10 2.06 | 0.10 0.06 0.02 | 0.02 0.00 | -1.72 -1.73", "Al4 | -0.91 -2.50 2.72 | -0.09 0.10 -0.26 | 0.01 0.00 | 2.59 2.59", "O8 | -2.57 0.51 -2.65 | 0.01 0.10 -0.01 | 0.04 0.00 | -1.71 -1.73", "O9 | -1.55 -3.77 4.10 | -0.02 -0.01 0.01 | 0.00 0.00 | -1.73 -1.72", "O10 | 0.60 -2.50 4.09 | 0.03 0.00 0.03 | 0.00 0.00 | -1.73 -1.72", "Al5 | -3.23 -1.11 -3.31 | 0.12 0.01 0.26 | 0.01 0.00 | 2.59 2.59", "O11 | -3.97 -2.37 -4.65 | -0.01 -0.02 -0.03 | 0.00 0.00 | -1.73 -1.72", "O12 | -3.99 0.16 -4.67 | -0.01 0.03 -0.01 | 0.00 0.00 | -1.72 -1.72"]}, "curves_in_HSE06": {"columns": "x | Q in u½Å | the cell's energy in eV above its own minimum, of La_Al–O_i(-1) | of La_Al–O_i(-2). Brackets mark a point that the curve leaves out, as one charge's electrons are changing their state there or before it, and a dash one that wasn't obtained.", "points": ["-0.89 | -2.79 | 2.622 | (8.750)", "-0.67 | -2.11 | 1.421 | (7.068)", "-0.46 | -1.43 | 0.620 | 5.346", "-0.24 | -0.76 | 0.165 | 3.826", "0.00 | 0.00 | 0.000 | 2.459", "0.25 | 0.79 | 0.154 | 1.392", "0.50 | 1.58 | 0.576 | 0.635", "0.75 | 2.36 | 1.188 | 0.167", "1.00 | 3.15 | 1.832 | 0.000", "1.23 | 3.89 | 2.381 | 0.172", "1.43 | 4.50 | (3.013) | 0.639", "1.61 | 5.07 | – | 1.449", "1.78 | 5.61 | – | 2.661"]}, "host_crystal": {"primitive_cell_Å": ["-4.7596 0.0000 0.0000", "2.3798 -4.1219 0.0000", "-2.3798 1.3740 4.3321"], "supercell_matrix": [[-2, -3, -1], [0, 2, -1], [3, 0, -1]], "nearest_image_Å": 12.7, "means_over_directions_in_r²SCAN": {"optical_permittivity": 3.1, "static_permittivity": 10.1, "mean_longitudinal_optical_phonon_meV": 108}, "masses_of_one_band_and_valley_in_HSE06": {"electron": {"density_of_states": 0.38, "harmonic_mean": 0.38}, "hole": {"density_of_states": 2.1, "harmonic_mean": 0.9}}}, "notes_on_the_results": {"notes_with_values_in_HSE06_unless_they_name_another_method": ["This La_Al–O_i(-1) lies 0.16 eV above the lowest that was found at that charge, and so is metastable. The level between the two charges' lowest states is at 3.75 eV from the valence band's edge.", "In La_Al–O_i(-1) the parts have moved apart.", "In HSE06 the level stops moving along the line before it reaches the valence band. An excited state, which an extended curve may follow, or other motions could still take it there, so this doesn't show that holes are captured slowly.", "In HSE06 the carrier moves to other atoms on the way to the valence band, and the curves follow it. Its first orbital might still reach the band.", "In DD-r²SCAN and HISS the carrier changes its orbital on the defect between the minima. The curves keep to one orbital, so barriers beyond that change are less sure."]}, "run_times": ["HSE06 relaxation and search for lower electronic states in our DFT code, 4 runs (191 atoms): 18 to 39 s each on one H100.", "HSE06 in our DFT code: both charges' relaxations, the points of both curves, and the searches for lower electronic states (191 atoms): 149 s on one H100.", "HSE06 relaxation of the perfect supercell, and band edges in the primitive cell, in our DFT code (190 atoms): 22 s on one H200.", "HSE06 electron–phonon couplings with the band edges in our DFT code (191 atoms): 113 s on one H100.", "DD-r²SCAN in our DFT code: both charges' relaxations, the points of both curves, and the searches for lower electronic states (191 atoms): 227 s on one H100.", "DD-r²SCAN relaxation of the perfect supercell, and band edges in the primitive cell, in our DFT code (190 atoms): 14 s on one H200.", "HISS in our DFT code: both charges' relaxations, the points of both curves, and the searches for lower electronic states (191 atoms): 296 s on one H100.", "HISS relaxation of the perfect supercell, and band edges in the primitive cell, in our DFT code (190 atoms): 28 s on one H200.", "r²SCAN in our DFT code: both charges' relaxations, the points of both curves, and the searches for lower electronic states (191 atoms): 1,106 s on 32 vCPUs (Intel Xeon Platinum 8259CL).", "r²SCAN relaxation of the perfect supercell, and band edges in the primitive cell, in our DFT code (190 atoms): 12 s on 32 vCPUs (AMD EPYC)."]}